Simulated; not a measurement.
{"formula": "Y3Ni2In3", "space_group": "P-62m", "property": "surface energy and work function", "of": {"face": "(1 0 -1 0)", "termination": "half a plane of YIn, with In at 1.54 Å beneath it as cut"}, "method": {"name": "r²SCAN on a slab", "program": "dft", "known_error": "In our r²SCAN tests, work functions were 0.2 eV too low on average and up to 0.7 (37 faces of 16 crystals), and five elements' mean surface energies within 21% of measurement; compounds' are untested."}, "notes": ["The slab has no spin, so any moment that Ni would take up at the face is left out.", "The surface stress is rough: in our test on one face of a metal, it went from 0.8 to 1.9 N/m with the mesh and the thickness.", "The cut leaves half of one plane on each side, and a face that ends in a whole plane can have very different values.", "The cut breaks 14.7 Y–In (3.28 Å), 7.3 In–In (3.08 Å), 7.3 Y–Ni (2.89 Å) and 3.7 Ni–In (2.91 Å) bonds per nm², for the two new faces together.", "The slab is bare and stoichiometric. A learned potential (PET-OMat) chose its cut and starting positions, from which r²SCAN relaxed it. A reconstruction may have been missed, and no other thickness was tried."], "structure": {"cell": {"a": 7.466, "c": 3.646}, "sites": [["Y", "3f", 0.4199, 0, 0], ["Ni", "2d", "1/3", "2/3", 0.5], ["In", "3g", 0.7617, 0, 0.5]], "relaxed_in": "r²SCAN", "starting_structure": "a calculated one from the Alexandria database", "slab": {"atoms": 32, "thickness_A": 12.9, "surface_cell": {"a": 3.65, "b": 14.93, "gamma": 90.0}}}, "values": {"surface_energy_J_per_m2": 1.17, "work_function_eV": 3.82, "tensile_surface_stress_averaged_over_directions_N_per_m": 1.0, "outer_atoms_move_out_from_slab_middle_A": {"Y": -0.26, "In": -0.04}}, "ground_state": {"method": "r²SCAN", "program": "dft", "energy_above_hull_meV_per_atom": 48, "magnetic_order": "none"}, "notes_on_the_results": {"notes": ["Another cut of this face gives 1.22 J/m², as the mean of its two sides."]}, "run_times": {"this_property": ["The learned potential PET-OMat, first guess at the structure, which DFT may not use (8 atoms): 7 s on 4 vCPUs (Intel Xeon).", "The learned potential PET-OMat, screening and relaxations of candidate slabs, 3 runs (at most 112 atoms): from 37 s (1 face) to 2.1 min (9 faces) on 16 vCPUs, summing to 3.7 min.", "r²SCAN relaxation in a fixed cell, 6 runs (cell with vacuum): from 20 s (16 atoms, 50 k-points, 5 steps) to 4.2 min (64 atoms, 15 k-points, 6 steps) on 16 vCPUs (AMD EPYC), summing to 7.2 min.", "r²SCAN single point, 8 runs: from 28 s (16 atoms, 120 k-points, cell with vacuum) to 7.5 min (64 atoms, 28 k-points, cell with vacuum) on 16 vCPUs, summing to 14 min.", "r²SCAN single point, 3 runs (8 atoms): from 2.4 min (1,225 k-points) to 2.5 min (1,350 k-points) on 4 vCPUs (Intel Xeon), summing to 7.3 min.", "Together these used 7.0 vCPU-hours.", "These runs were for 6 cuts of its faces together."]}}